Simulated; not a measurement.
{"formula": "HfZrRh", "space_group": "P4/nmm", "property": "relaxed structure and formation energy", "method": {"name": "r²SCAN", "program": "dft", "known_error": "On alloys and other crystals with few anions or none in our tests, it missed measured formation enthalpies by 0.05 eV per atom and volumes by 1.5% on average. Its competing phases and elements may have used any of our builds. Put on one zero, their energies agreed within 0.13 meV per atom in nine of ten, but about one magnetic run in fifty ended in another state."}, "notes": ["A learned potential took the relaxation's first steps, and DFT finished it. No distortion of lower symmetry was looked for, except any that an order of spins or orbitals brings, so the crystal may be unstable against one.", "The values with spin–orbit coupling rest on a further run, with no atom moved. All the others leave it out.", "The hull is built from a list of measured and predicted phases of these elements, in the same method. Most of those were relaxed by a learned potential and then loosely by DFT, which in a few left the potential's cell as it was.", "In our tests the cohesive energies of 22 transition metals missed by 0.4 eV per atom on average, and a compound carries its elements' errors in proportion.", "The states at the Fermi level are averaged over about 0.1 eV.", "The formation energy is relative to hcp Hf, ω-Zr (lower in r²SCAN than its usual form) and fcc Rh."], "values": {"formation_energy_eV_per_atom": -0.616, "energy_above_hull_meV_per_atom": 17, "cohesive_energy_eV_per_atom": 6.45, "band_gap_eV": 0.0, "states_at_fermi_level_per_eV_per_atom": 0.69, "unenhanced_sommerfeld_coefficient_mJ_per_K2_per_mol_of_atoms": 1.63, "density_g_per_cm3": 10.91, "volume_Å3_per_atom": 18.91, "magnetic_order": "none", "formation_energy_with_spin_orbit_eV_per_atom": -0.618, "band_gap_with_spin_orbit_eV": 0.0, "states_at_fermi_level_with_spin_orbit_per_eV_per_atom": 0.69, "dimensions_of_bonding": 3, "is_polar": false, "nearest_neighbours_Å": {"Hf–Rh": 2.83, "Zr–Rh": 2.85}, "neighbours": {"Hf": "4 Rh at 2.83 Å, 8 Hf (4 at 3.05 and 4 at 3.27 Å) and 1 Zr at 3.28 Å", "Zr": "4 Rh at 2.85 Å, 8 Zr (4 at 3.09 and 4 at 3.27 Å) and 1 Hf at 3.28 Å", "Rh": "4 Hf at 2.83 Å, 4 Zr at 2.85 Å and 4 Rh at 3.27 Å"}, "lowest_mixture_of_other_formulas": [{"formula": "HfZrRh2", "space_group": "Cmcm", "share_of_atoms": 0.444, "formation_energy_eV_per_atom": -0.929, "structure_is_from": "OQMD"}, {"formula": "HfZr2", "space_group": "P6/mmm", "share_of_atoms": 0.333, "formation_energy_eV_per_atom": -0.03, "structure_is_from": "OQMD"}, {"formula": "HfRh", "space_group": "Cmcm", "share_of_atoms": 0.222, "formation_energy_eV_per_atom": -0.946, "structure_is_by_analogy": true}], "energy_above_that_mixture_meV_per_atom": 17}, "structure": {"origin_choice": 2, "cell": {"a": 3.274, "c": 10.589}, "sites": [["Hf", "2c", 0.25, 0.25, 0.0938], ["Zr", "2c", 0.25, 0.25, 0.4034], ["Rh", "2c", 0.25, 0.25, 0.7533]], "relaxed_in": "r²SCAN", "before_relaxation": {"source": "a calculated one from the Open Quantum Materials Database", "space_group": "P4/nmm", "origin_choice": 2, "cell": {"a": 3.288, "c": 10.6}, "sites": [["Hf", "2c", 0.25, 0.25, 0.0932], ["Zr", "2c", 0.25, 0.25, 0.4035], ["Rh", "2c", 0.25, 0.25, 0.755]]}}, "notes_on_the_results": {"notes": ["Another structure of this formula, one built by analogy with a form of HfZrIr, in space group Pnma, lies 12 meV per atom below the crystal. That structure has a formation energy of −0.628 eV per atom and 20.0 Å³ per atom, and is listed with 12 atoms in its primitive cell. On its own mesh of k-points, that structure's gap is zero in r²SCAN.", "No lower state came from starting with parallel or opposed spins."]}, "run_times": {"relaxation_and_ground_state": ["The learned potential PET-MAD, first guess at the structure, which DFT may not use (6 atoms): 17 s on 4 vCPUs (Intel Xeon).", "r²SCAN single point, 10 runs: from 6 s (6 atoms, 288 k-points, light settings) to 40 s (12 atoms, 144 k-points, spin-polarised, light settings) on 4 vCPUs (Intel Xeon), summing to 3.1 min.", "r²SCAN single point (12 atoms, 144 k-points, spin-polarised, light settings): 20 s on 16 vCPUs (Intel Xeon).", "r²SCAN relaxation (6 atoms, 324 k-points, 5 steps): 20 s on 4 vCPUs (Intel Xeon).", "r²SCAN relaxation (6 atoms, 726 k-points, 3 steps): 10 s on 16 vCPUs (Intel Xeon).", "r²SCAN single point with band energies (6 atoms, 392 k-points, bands at 196 k-points): 16 s on 4 vCPUs (Intel Xeon).", "r²SCAN single point with density of states (6 atoms, 243 k-points, 1,944-point k-mesh for the density of states): 12 s on 4 vCPUs (Intel Xeon).", "r²SCAN+SOC single point with density of states (6 atoms, 243 k-points, 1,944-point k-mesh for the density of states): 24 s on 16 vCPUs (Intel Xeon).", "Together these used 31 vCPU-minutes."]}}